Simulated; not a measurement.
{"formula": "GaI", "space_group": "I4/mmm", "property": "orbital make-up of the electronic states", "method": {"name": "r²SCAN+rVV10, with Löwdin's projections of the states", "program": "our DFT code", "known_error": "In our tests on 61 crystals, our DFT code and VASP agreed within 0.05 eV on a centre and 1 point on a share nine times in ten, but another choice of orbitals often changes a share by 10 to 60% of itself, and typically moves a centre by 0.1 eV, or by 0.3 for an early metal's d and 0.7 for a metal's p."}, "notes": ["Our DFT code projects the states on free atoms' orbitals, made orthogonal by Löwdin's method, and our own script averages over energy, so counts and shares are approximate.", "A shell's centre is the mean energy of the middle 80% of its filled states, over all its element's atoms, and its marks are the means around their 10% and 90% points. Its count includes its share of the bonds, so a formally empty shell has one too.", "Energies are from the valence-band top, and states are counted down to −17 eV. A shell may have gaps between its marks, so its centre is a mean and needn't be a level. Weight in a distant band can pull a mark far out, and the centre too.", "The shares of the highest filled and the lowest empty state are means over any states that are degenerate with them. Those within 0.3 eV can differ, since a flatter band nearby can outweigh that state.", "The rest of the states lies in shells that aren't named, such as most elements' outer s, or in no orbital, as between the atoms.", "These states are calculated without spin–orbit coupling, which would split I 5p."], "caution": "The crystal's structure or ground state is in some doubt; see the notes after the results.", "values": {"filled_shells": {"Ga 4s": {"electrons_per_atom": 1.8, "centre_eV": -4.2, "lower_mark_eV": -6.2, "upper_mark_eV": -0.7}, "Ga 4p": {"electrons_per_atom": 1.2, "centre_eV": null, "lower_mark_eV": null, "upper_mark_eV": -1.6}, "I 5p": {"electrons_per_atom": 5.1, "centre_eV": -2.73, "lower_mark_eV": -5.2, "upper_mark_eV": -1.1}}, "shares_within_0.3_eV_of_the_valence_band_top_percent": {"I 5p": 54, "Ga 4s": 41, "Ga 4p": 4, "the rest": 2}, "shares_within_0.3_eV_of_the_conduction_band_bottom_percent": {"Ga 4p": 82, "Ga 4s": 10, "I 5p": 3, "the rest": 6}, "shares_of_the_highest_filled_state_percent": {"Ga 4s": 49, "I 5p": 48, "Ga 4p": 2, "the rest": 1}, "shares_of_the_lowest_empty_state_percent": {"Ga 4p": 84, "Ga 4s": 9, "the rest": 7}}, "structure": {"cell": {"a": 4.56, "c": 13.238}, "sites": [["Ga", "4e", 0, 0, 0.1232], ["I", "4e", 0, 0, 0.3498]], "relaxed_in": "r²SCAN+rVV10", "starting_structure": "a calculated one, made by putting other elements into a structure from the Materials Project or the Crystallography Open Database and relaxing it with the learned potential PET-OMat"}, "ground_state": {"method": "r²SCAN+rVV10", "program": "our DFT code", "energy_above_hull_meV_per_atom": 125, "magnetic_order": "none"}, "notes_on_the_results": {"notes": ["Part of Ga 4p lies far down, among the s bands, which pull its lower mark down to −12.8 eV, and can pull its centre too, which comes out at −4.13 eV, so neither is given as a value.", "The remaining notes are on the crystal's structure and ground state.", "The crystal's strongest bonds, judged by their lengths, formed layers before its relaxation, and now form a three-dimensional network.", "Another structure of this formula, one built by analogy with a form of InI, in space group Cmcm, lies 48 meV per atom below the crystal.", "At its size, the gap in r²SCAN+rVV10 is typically 20 to 40% too narrow, by our tests, and can be under half the real one."]}, "run_times": {"this_property": ["Our DFT code, r²SCAN+rVV10 single point with density of states (4 atoms, 6×6×6 k-mesh, 13×13×13 k-mesh for the density of states): 14 s on 16 vCPUs (Intel Xeon)."]}}